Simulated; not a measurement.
{"series": "Ions by the loss of X from AlH2X, in the gas", "what_changes": "the ligand X", "about": "These values are gathered from the members' own records, and the series may have further members that aren't given here. A pair of members is compared in the methods that have both. The methods disagree on it if two put it in opposite orders, each by more than any stated margin, and it's otherwise too close to tell if one is within that margin. Signs are counted likewise. A percentage is null where the mean size is within the margin. Agreement between methods doesn't show that they're right.", "quantities": [{"quantity": "the threshold at 0 K of dissociative attachment, with the electron on what is lost, in eV", "methods_and_checks": ["A threshold is the least energy that an electron has to bring for the parts at rest, with no barrier or resonance calculated, and a negative one means that the step gives out energy. Single points in PySCF, in a triple-zeta basis with diffuse functions (quadruple zeta for CCSD(T)), on ωB97X-D3(BJ) structures, with a shared spin–orbit shift and, unless the value is vertical, zero-point energy. A member may never have been made. Each ion has the lowest form that any start reached. Other isomers weren't searched for, and may lie lower. Thresholds of attachment aren't checked against measurements."], "members": [{"member": "e⁻ + AlCpH2 → AlH2 + Cp⁻ (X = Cp)", "ωB97M-V": 1.72, "PBE0-D3(BJ)": 1.6, "r²SCAN-D4": 1.56, "B2GP-PLYP-D3(BJ)": 1.54, "CCSD(T)": 1.6}, {"member": "e⁻ + AlH3 → AlH2 + H⁻ (X = H)", "ωB97M-V": 2.88, "PBE0-D3(BJ)": 2.79, "r²SCAN-D4": 2.73, "B2GP-PLYP-D3(BJ)": 3.0, "CCSD(T)": 2.88}, {"member": "e⁻ + AlH2Me → AlH2 + CH3⁻ (X = Me)", "ωB97M-V": 3.54, "PBE0-D3(BJ)": 3.43, "r²SCAN-D4": 3.35, "B2GP-PLYP-D3(BJ)": 3.48, "CCSD(T)": 3.44}, {"member": "e⁻ + AlH2Et → AlH2 + C2H5⁻ (X = Et)", "ωB97M-V": 3.57, "PBE0-D3(BJ)": 3.46, "r²SCAN-D4": 3.37, "B2GP-PLYP-D3(BJ)": 3.52, "CCSD(T)": 3.48}, {"member": "e⁻ + AlH2(nPr) → AlH2 + nPr⁻ (X = nPr, propyl)", "ωB97M-V": 3.42, "PBE0-D3(BJ)": 3.29, "r²SCAN-D4": 3.18, "B2GP-PLYP-D3(BJ)": 3.35, "CCSD(T)": 3.31}, {"member": "e⁻ + AlH2(iPr) → AlH2 + iPr⁻ (X = iPr, isopropyl)", "ωB97M-V": 3.38, "PBE0-D3(BJ)": 3.23, "r²SCAN-D4": 3.1, "B2GP-PLYP-D3(BJ)": 3.31, "CCSD(T)": 3.28}, {"member": "e⁻ + AlH2(nBu) → AlH2 + nBu⁻ (X = nBu, butyl)", "ωB97M-V": 3.45, "PBE0-D3(BJ)": 3.34, "r²SCAN-D4": 3.22, "B2GP-PLYP-D3(BJ)": 3.36, "CCSD(T)": 3.32}, {"member": "e⁻ + AlH2(iBu) → AlH2 + iBu⁻ (X = iBu, isobutyl)", "ωB97M-V": 3.33, "PBE0-D3(BJ)": 3.22, "r²SCAN-D4": 3.1, "B2GP-PLYP-D3(BJ)": 3.27, "CCSD(T)": 3.23}, {"member": "e⁻ + AlH2(tBu) → AlH2 + tBu⁻ (X = tBu, tert-butyl)", "ωB97M-V": 3.11, "PBE0-D3(BJ)": 2.92, "r²SCAN-D4": 2.77, "B2GP-PLYP-D3(BJ)": 3.0, "CCSD(T)": 2.96}, {"member": "e⁻ + AlH2(CF3) → AlH2 + CF3⁻ (X = CF3, trifluoromethyl)", "ωB97M-V": 1.68, "PBE0-D3(BJ)": 1.66, "r²SCAN-D4": 1.58, "B2GP-PLYP-D3(BJ)": 1.68, "CCSD(T)": 1.66}, {"member": "e⁻ + AlH2(vinyl) → AlH2 + C2H3⁻ (X = vinyl, vinyl)", "ωB97M-V": 3.27, "PBE0-D3(BJ)": 3.2, "r²SCAN-D4": 3.13, "B2GP-PLYP-D3(BJ)": 3.28, "CCSD(T)": 3.23}, {"member": "e⁻ + AlH2Ph → AlH2 + Ph⁻ (X = Ph)", "ωB97M-V": 2.93, "PBE0-D3(BJ)": 2.88, "r²SCAN-D4": 2.81, "B2GP-PLYP-D3(BJ)": 2.95, "CCSD(T)": 2.9}, {"member": "e⁻ + AlH2(SiH3) → AlH2 + SiH3⁻ (X = SiH3, silyl)", "ωB97M-V": 1.57, "PBE0-D3(BJ)": 1.55, "r²SCAN-D4": 1.47, "B2GP-PLYP-D3(BJ)": 1.68, "CCSD(T)": 1.6}, {"member": "e⁻ + AlH2(SiMe3) → AlH2 + SiMe3⁻ (X = SiMe3, trimethylsilyl)", "ωB97M-V": 2.06, "PBE0-D3(BJ)": 2.08, "r²SCAN-D4": 1.99, "B2GP-PLYP-D3(BJ)": 2.11, "CCSD(T)": 2.04}, {"member": "e⁻ + AlH2F → AlH2 + F⁻ (X = F)", "ωB97M-V": 3.49, "PBE0-D3(BJ)": 3.3, "r²SCAN-D4": 3.36, "B2GP-PLYP-D3(BJ)": 3.42, "CCSD(T)": 3.5}, {"member": "e⁻ + AlH2Cl → AlH2 + Cl⁻ (X = Cl)", "ωB97M-V": 1.63, "PBE0-D3(BJ)": 1.48, "r²SCAN-D4": 1.48, "B2GP-PLYP-D3(BJ)": 1.58, "CCSD(T)": 1.62}, {"member": "e⁻ + AlH2Br → AlH2 + Br⁻ (X = Br)", "ωB97M-V": 1.2, "PBE0-D3(BJ)": 1.07, "r²SCAN-D4": 1.05, "B2GP-PLYP-D3(BJ)": 1.16, "CCSD(T)": 1.16}, {"member": "e⁻ + AlH2I → AlH2 + I⁻ (X = I)", "ωB97M-V": 0.69, "PBE0-D3(BJ)": 0.59, "r²SCAN-D4": 0.55, "B2GP-PLYP-D3(BJ)": 0.69, "CCSD(T)": 0.65}, {"member": "e⁻ + AlH2(NCO) → AlH2 + NCO⁻ (X = NCO, isocyanato)", "ωB97M-V": 1.9, "PBE0-D3(BJ)": 1.78, "r²SCAN-D4": 1.8, "B2GP-PLYP-D3(BJ)": 1.85, "CCSD(T)": 1.78}, {"member": "e⁻ + AlH2(NH2) → AlH2 + NH2⁻ (X = NH2, amido)", "ωB97M-V": 4.06, "PBE0-D3(BJ)": 3.91, "r²SCAN-D4": 3.88, "B2GP-PLYP-D3(BJ)": 3.98, "CCSD(T)": 3.95}, {"member": "e⁻ + AlH2(NHMe) → AlH2 + NHMe⁻ (X = NHMe, methylamido)", "ωB97M-V": 4.0, "PBE0-D3(BJ)": 3.84, "r²SCAN-D4": 3.8, "B2GP-PLYP-D3(BJ)": 3.97, "CCSD(T)": 3.94}, {"member": "e⁻ + AlH2(NHtBu) → AlH2 + NHtBu⁻ (X = NHtBu, tert-butylamido)", "ωB97M-V": 3.7, "PBE0-D3(BJ)": 3.55, "r²SCAN-D4": 3.47, "B2GP-PLYP-D3(BJ)": 3.65, "CCSD(T)": 3.6}, {"member": "e⁻ + AlH2(NMe2) → AlH2 + NMe2⁻ (X = NMe2, dimethylamido)", "ωB97M-V": 3.65, "PBE0-D3(BJ)": 3.44, "r²SCAN-D4": 3.37, "B2GP-PLYP-D3(BJ)": 3.62, "CCSD(T)": 3.62}, {"member": "e⁻ + AlH2(NEtMe) → AlH2 + NEtMe⁻ (X = NEtMe, ethylmethylamido)", "ωB97M-V": 3.51, "PBE0-D3(BJ)": 3.31, "r²SCAN-D4": 3.23, "B2GP-PLYP-D3(BJ)": 3.47, "CCSD(T)": 3.47}, {"member": "e⁻ + AlH2(NEt2) → AlH2 + NEt2⁻ (X = NEt2, diethylamido)", "ωB97M-V": 3.39, "PBE0-D3(BJ)": 3.2, "r²SCAN-D4": 3.1, "B2GP-PLYP-D3(BJ)": 3.36, "CCSD(T)": 3.35}, {"member": "e⁻ + AlH2(NiPr2) → AlH2 + NiPr2⁻ (X = NiPr2, diisopropylamido)", "ωB97M-V": 3.31, "PBE0-D3(BJ)": 3.13, "r²SCAN-D4": 3.02, "B2GP-PLYP-D3(BJ)": 3.26, "CCSD(T)": 3.22}, {"member": "e⁻ + AlH2(hmds) → AlH2 + hmds⁻ (X = hmds, bis(trimethylsilyl)amido)", "ωB97M-V": 2.25, "PBE0-D3(BJ)": 2.14, "r²SCAN-D4": 2.03, "B2GP-PLYP-D3(BJ)": 2.23}, {"member": "e⁻ + AlH2(OH) → AlH2 + OH⁻ (X = OH, hydroxo)", "ωB97M-V": 3.88, "PBE0-D3(BJ)": 3.72, "r²SCAN-D4": 3.73, "B2GP-PLYP-D3(BJ)": 3.79, "CCSD(T)": 3.8}, {"member": "e⁻ + AlH2(OMe) → AlH2 + OCH3⁻ (X = OMe, methoxo)", "ωB97M-V": 3.5, "PBE0-D3(BJ)": 3.26, "r²SCAN-D4": 3.26, "B2GP-PLYP-D3(BJ)": 3.46, "CCSD(T)": 3.47}, {"member": "e⁻ + AlH2(OEt) → AlH2 + OEt⁻ (X = OEt, ethoxo)", "ωB97M-V": 3.4, "PBE0-D3(BJ)": 3.16, "r²SCAN-D4": 3.13, "B2GP-PLYP-D3(BJ)": 3.35, "CCSD(T)": 3.36}, {"member": "e⁻ + AlH2(OiPr) → AlH2 + OiPr⁻ (X = OiPr, isopropoxo)", "ωB97M-V": 3.32, "PBE0-D3(BJ)": 3.1, "r²SCAN-D4": 3.06, "B2GP-PLYP-D3(BJ)": 3.27, "CCSD(T)": 3.27}, {"member": "e⁻ + AlH2(OtBu) → AlH2 + OtBu⁻ (X = OtBu, tert-butoxo)", "ωB97M-V": 3.28, "PBE0-D3(BJ)": 3.07, "r²SCAN-D4": 3.03, "B2GP-PLYP-D3(BJ)": 3.23, "CCSD(T)": 3.22}, {"member": "e⁻ + AlH2(OSiH3) → AlH2 + SiH3O⁻ (X = OSiH3, siloxo)", "ωB97M-V": 2.68, "PBE0-D3(BJ)": 2.48, "r²SCAN-D4": 2.46, "B2GP-PLYP-D3(BJ)": 2.68, "CCSD(T)": 2.66}, {"member": "e⁻ + AlH2(OSiMe3) → AlH2 + OSiMe3⁻ (X = OSiMe3, trimethylsiloxo)", "ωB97M-V": 2.93, "PBE0-D3(BJ)": 2.77, "r²SCAN-D4": 2.74, "B2GP-PLYP-D3(BJ)": 2.9, "CCSD(T)": 2.85}, {"member": "e⁻ + AlH2(SH) → AlH2 + SH⁻ (X = SH, sulfanyl)", "ωB97M-V": 1.92, "PBE0-D3(BJ)": 1.82, "r²SCAN-D4": 1.79, "B2GP-PLYP-D3(BJ)": 1.89, "CCSD(T)": 1.88}, {"member": "e⁻ + AlH2(SMe) → AlH2 + SMe⁻ (X = SMe, methanethiolato)", "ωB97M-V": 2.14, "PBE0-D3(BJ)": 2.06, "r²SCAN-D4": 2.03, "B2GP-PLYP-D3(BJ)": 2.13, "CCSD(T)": 2.1}], "agreement": {"margin": 0.05, "all methods": {"on_each_member's_sign": {"agree": 36, "disagree": 0}, "on_each_pair's_order": {"agree": 558, "disagree": 6, "too_close_to_tell": 66}}, "PBE0-D3(BJ) against ωB97M-V": {"on_each_member's_sign": {"agree": 36, "disagree": 0}, "on_each_pair's_order": {"agree": 577, "disagree": 2, "too_close_to_tell": 51}, "mean_difference": -0.136, "mean_absolute_difference_as_percent_of_the_mean_size": 4.8, "mean_absolute_difference_in_changes_between_members_as_percent_of_their_mean_size": 7.4}, "r²SCAN-D4 against ωB97M-V": {"on_each_member's_sign": {"agree": 36, "disagree": 0}, "on_each_pair's_order": {"agree": 574, "disagree": 0, "too_close_to_tell": 56}, "mean_difference": -0.195, "mean_absolute_difference_as_percent_of_the_mean_size": 6.8, "mean_absolute_difference_in_changes_between_members_as_percent_of_their_mean_size": 8.2}, "B2GP-PLYP-D3(BJ) against ωB97M-V": {"on_each_member's_sign": {"agree": 36, "disagree": 0}, "on_each_pair's_order": {"agree": 581, "disagree": 2, "too_close_to_tell": 47}, "mean_difference": -0.0353, "mean_absolute_difference_as_percent_of_the_mean_size": 1.8, "mean_absolute_difference_in_changes_between_members_as_percent_of_their_mean_size": 5.8}, "CCSD(T) against ωB97M-V": {"on_each_member's_sign": {"agree": 35, "disagree": 0}, "on_each_pair's_order": {"agree": 547, "disagree": 0, "too_close_to_tell": 48}, "mean_difference": -0.0597, "mean_absolute_difference_as_percent_of_the_mean_size": 2.1, "mean_absolute_difference_in_changes_between_members_as_percent_of_their_mean_size": 5.2}}}, {"quantity": "the threshold at 0 K of dissociative ionisation, in eV", "methods_and_checks": ["A threshold is the least energy that an electron has to bring for the parts at rest, with no barrier or resonance calculated, and a negative one means that the step gives out energy. Single points in PySCF, in a triple-zeta basis with diffuse functions (quadruple zeta for CCSD(T)), on ωB97X-D3(BJ) structures, with a shared spin–orbit shift and, unless the value is vertical, zero-point energy. A member may never have been made. Each ion has the lowest form that any start reached. Other isomers weren't searched for, and may lie lower. The check that follows covers only the members that are marked as within it. On 16 measured thresholds of dissociative ionisation (of halomethanes, three hydrides and three carbonyls), ωB97M-V is off by a mean of 0.25 eV (2.1%), which passes the limit of 3% that was set beforehand, as do its trends."], "members": [{"member": "e⁻ + AlCpH2 → AlH2⁺ + Cp + 2 e⁻ (X = Cp)", "ωB97M-V": 10.47, "PBE0-D3(BJ)": 10.55, "r²SCAN-D4": 10.53, "B2GP-PLYP-D3(BJ)": 10.44, "CCSD(T)": 10.51}, {"member": "e⁻ + AlH3 → AlH2⁺ + H + 2 e⁻ (X = H)", "ωB97M-V": 10.61, "PBE0-D3(BJ)": 10.59, "r²SCAN-D4": 10.69, "B2GP-PLYP-D3(BJ)": 10.57, "CCSD(T)": 10.69}, {"member": "e⁻ + AlH2Me → AlH2⁺ + CH3 + 2 e⁻ (X = Me)", "ωB97M-V": 10.56, "PBE0-D3(BJ)": 10.57, "r²SCAN-D4": 10.51, "B2GP-PLYP-D3(BJ)": 10.49, "CCSD(T)": 10.59}, {"member": "e⁻ + AlH2Et → AlH2⁺ + C2H5 + 2 e⁻ (X = Et)", "ωB97M-V": 10.29, "PBE0-D3(BJ)": 10.29, "r²SCAN-D4": 10.22, "B2GP-PLYP-D3(BJ)": 10.24, "CCSD(T)": 10.35}, {"member": "e⁻ + AlH2(nPr) → AlH2⁺ + nPr + 2 e⁻ (X = nPr, propyl)", "ωB97M-V": 10.32, "PBE0-D3(BJ)": 10.32, "r²SCAN-D4": 10.25, "B2GP-PLYP-D3(BJ)": 10.27, "CCSD(T)": 10.39}, {"member": "e⁻ + AlH2(iPr) → AlH2⁺ + iPr + 2 e⁻ (X = iPr, isopropyl)", "ωB97M-V": 10.05, "PBE0-D3(BJ)": 10.04, "r²SCAN-D4": 9.96, "B2GP-PLYP-D3(BJ)": 10.02, "CCSD(T)": 10.15}, {"member": "e⁻ + AlH2(nBu) → AlH2⁺ + nBu + 2 e⁻ (X = nBu, butyl)", "ωB97M-V": 10.38, "PBE0-D3(BJ)": 10.39, "r²SCAN-D4": 10.32, "B2GP-PLYP-D3(BJ)": 10.31, "CCSD(T)": 10.43}, {"member": "e⁻ + AlH2(iBu) → AlH2⁺ + iBu + 2 e⁻ (X = iBu, isobutyl)", "ωB97M-V": 10.37, "PBE0-D3(BJ)": 10.37, "r²SCAN-D4": 10.3, "B2GP-PLYP-D3(BJ)": 10.31, "CCSD(T)": 10.43}, {"member": "e⁻ + AlH2(tBu) → AlH2⁺ + tBu + 2 e⁻ (X = tBu, tert-butyl)", "ωB97M-V": 9.94, "PBE0-D3(BJ)": 9.9, "r²SCAN-D4": 9.83, "B2GP-PLYP-D3(BJ)": 9.92, "CCSD(T)": 10.05}, {"member": "e⁻ + AlH2(CF3) → AlH2⁺ + CF3 + 2 e⁻ (X = CF3, trifluoromethyl)", "ωB97M-V": 10.49, "PBE0-D3(BJ)": 10.37, "r²SCAN-D4": 10.37, "B2GP-PLYP-D3(BJ)": 10.39, "CCSD(T)": 10.52}, {"member": "e⁻ + AlH2(vinyl) → AlH2⁺ + C2H3 + 2 e⁻ (X = vinyl, vinyl)", "ωB97M-V": 10.94, "PBE0-D3(BJ)": 10.93, "r²SCAN-D4": 10.87, "B2GP-PLYP-D3(BJ)": 10.94, "CCSD(T)": 11.0}, {"member": "e⁻ + AlH2Ph → AlH2⁺ + Ph + 2 e⁻ (X = Ph)", "ωB97M-V": 11.02, "PBE0-D3(BJ)": 11.01, "r²SCAN-D4": 10.94, "B2GP-PLYP-D3(BJ)": 11.07, "CCSD(T)": 11.11}, {"member": "e⁻ + AlH2(SiH3) → AlH2⁺ + SiH3 + 2 e⁻ (X = SiH3, silyl)", "ωB97M-V": 9.98, "PBE0-D3(BJ)": 10.08, "r²SCAN-D4": 10.02, "B2GP-PLYP-D3(BJ)": 9.98, "CCSD(T)": 10.07}, {"member": "e⁻ + AlH2(SiMe3) → AlH2⁺ + SiMe3 + 2 e⁻ (X = SiMe3, trimethylsilyl)", "ωB97M-V": 9.95, "PBE0-D3(BJ)": 10.01, "r²SCAN-D4": 9.96, "B2GP-PLYP-D3(BJ)": 9.94, "CCSD(T)": 10.05}, {"member": "e⁻ + AlH2F → AlH2⁺ + F + 2 e⁻ (X = F)", "ωB97M-V": 13.79, "PBE0-D3(BJ)": 13.74, "r²SCAN-D4": 13.93, "B2GP-PLYP-D3(BJ)": 13.83, "CCSD(T)": 13.94}, {"member": "e⁻ + AlH2Cl → AlH2⁺ + Cl + 2 e⁻ (X = Cl)", "ωB97M-V": 12.18, "PBE0-D3(BJ)": 12.22, "r²SCAN-D4": 12.34, "B2GP-PLYP-D3(BJ)": 12.14, "CCSD(T)": 12.24}, {"member": "e⁻ + AlH2Br → AlH2⁺ + Br + 2 e⁻ (X = Br)", "ωB97M-V": 11.4, "PBE0-D3(BJ)": 11.55, "r²SCAN-D4": 11.67, "B2GP-PLYP-D3(BJ)": 11.45, "CCSD(T)": 11.52}, {"member": "e⁻ + AlH2I → AlH2⁺ + I + 2 e⁻ (X = I)", "ωB97M-V": 10.58, "PBE0-D3(BJ)": 10.78, "r²SCAN-D4": 10.83, "B2GP-PLYP-D3(BJ)": 10.66, "CCSD(T)": 10.68}, {"member": "e⁻ + AlH2(NCO) → AlH2⁺ + NCO + 2 e⁻ (X = NCO, isocyanato)", "ωB97M-V": 12.35, "PBE0-D3(BJ)": 12.41, "r²SCAN-D4": 12.44, "B2GP-PLYP-D3(BJ)": 12.5, "CCSD(T)": 12.46}, {"member": "e⁻ + AlH2(NH2) → AlH2⁺ + NH2 + 2 e⁻ (X = NH2, amido)", "ωB97M-V": 11.69, "PBE0-D3(BJ)": 11.67, "r²SCAN-D4": 11.7, "B2GP-PLYP-D3(BJ)": 11.69, "CCSD(T)": 11.77}, {"member": "e⁻ + AlH2(NHMe) → AlH2⁺ + NHMe + 2 e⁻ (X = NHMe, methylamido)", "ωB97M-V": 11.36, "PBE0-D3(BJ)": 11.33, "r²SCAN-D4": 11.34, "B2GP-PLYP-D3(BJ)": 11.39, "CCSD(T)": 11.48}, {"member": "e⁻ + AlH2(NHtBu) → AlH2⁺ + NHtBu + 2 e⁻ (X = NHtBu, tert-butylamido)", "ωB97M-V": 11.4, "PBE0-D3(BJ)": 11.37, "r²SCAN-D4": 11.38, "B2GP-PLYP-D3(BJ)": 11.43, "CCSD(T)": 11.51}, {"member": "e⁻ + AlH2(NMe2) → AlH2⁺ + NMe2 + 2 e⁻ (X = NMe2, dimethylamido)", "ωB97M-V": 11.08, "PBE0-D3(BJ)": 11.06, "r²SCAN-D4": 11.05, "B2GP-PLYP-D3(BJ)": 11.14, "CCSD(T)": 11.23}, {"member": "e⁻ + AlH2(NEtMe) → AlH2⁺ + NEtMe + 2 e⁻ (X = NEtMe, ethylmethylamido)", "ωB97M-V": 11.04, "PBE0-D3(BJ)": 11.02, "r²SCAN-D4": 11.01, "B2GP-PLYP-D3(BJ)": 11.1, "CCSD(T)": 11.2}, {"member": "e⁻ + AlH2(NEt2) → AlH2⁺ + NEt2 + 2 e⁻ (X = NEt2, diethylamido)", "ωB97M-V": 11.02, "PBE0-D3(BJ)": 11.0, "r²SCAN-D4": 10.99, "B2GP-PLYP-D3(BJ)": 11.08, "CCSD(T)": 11.18}, {"member": "e⁻ + AlH2(NiPr2) → AlH2⁺ + NiPr2 + 2 e⁻ (X = NiPr2, diisopropylamido)", "ωB97M-V": 11.02, "PBE0-D3(BJ)": 10.98, "r²SCAN-D4": 10.96, "B2GP-PLYP-D3(BJ)": 11.06, "CCSD(T)": 11.14}, {"member": "e⁻ + AlH2(hmds) → AlH2⁺ + hmds + 2 e⁻ (X = hmds, bis(trimethylsilyl)amido)", "ωB97M-V": 11.82, "PBE0-D3(BJ)": 11.79, "r²SCAN-D4": 11.77, "B2GP-PLYP-D3(BJ)": 11.91}, {"member": "e⁻ + AlH2(OH) → AlH2⁺ + OH + 2 e⁻ (X = OH, hydroxo)", "ωB97M-V": 12.55, "PBE0-D3(BJ)": 12.51, "r²SCAN-D4": 12.62, "B2GP-PLYP-D3(BJ)": 12.58, "CCSD(T)": 12.68}, {"member": "e⁻ + AlH2(OMe) → AlH2⁺ + OCH3 + 2 e⁻ (X = OMe, methoxo)", "ωB97M-V": 11.93, "PBE0-D3(BJ)": 11.86, "r²SCAN-D4": 11.93, "B2GP-PLYP-D3(BJ)": 12.02, "CCSD(T)": 12.11}, {"member": "e⁻ + AlH2(OEt) → AlH2⁺ + OEt + 2 e⁻ (X = OEt, ethoxo)", "note": "OEt keeps 1 imaginary mode, of up to 64i cm⁻¹, which pushing the atoms that way didn't remove.", "ωB97M-V": 11.91, "PBE0-D3(BJ)": 11.84, "r²SCAN-D4": 11.91, "B2GP-PLYP-D3(BJ)": 12.02, "CCSD(T)": 12.11}, {"member": "e⁻ + AlH2(OiPr) → AlH2⁺ + OiPr + 2 e⁻ (X = OiPr, isopropoxo)", "ωB97M-V": 12.01, "PBE0-D3(BJ)": 11.94, "r²SCAN-D4": 12.01, "B2GP-PLYP-D3(BJ)": 12.1, "CCSD(T)": 12.19}, {"member": "e⁻ + AlH2(OtBu) → AlH2⁺ + OtBu + 2 e⁻ (X = OtBu, tert-butoxo)", "ωB97M-V": 12.02, "PBE0-D3(BJ)": 11.95, "r²SCAN-D4": 12.02, "B2GP-PLYP-D3(BJ)": 12.12, "CCSD(T)": 12.2}, {"member": "e⁻ + AlH2(OSiH3) → AlH2⁺ + SiH3O + 2 e⁻ (X = OSiH3, siloxo)", "ωB97M-V": 12.81, "PBE0-D3(BJ)": 12.75, "r²SCAN-D4": 12.83, "B2GP-PLYP-D3(BJ)": 12.94, "CCSD(T)": 13.02}, {"member": "e⁻ + AlH2(OSiMe3) → AlH2⁺ + OSiMe3 + 2 e⁻ (X = OSiMe3, trimethylsiloxo)", "ωB97M-V": 12.79, "PBE0-D3(BJ)": 12.73, "r²SCAN-D4": 12.79, "B2GP-PLYP-D3(BJ)": 12.92, "CCSD(T)": 12.99}, {"member": "e⁻ + AlH2(SH) → AlH2⁺ + SH + 2 e⁻ (X = SH, sulfanyl)", "ωB97M-V": 11.15, "PBE0-D3(BJ)": 11.23, "r²SCAN-D4": 11.28, "B2GP-PLYP-D3(BJ)": 11.13, "CCSD(T)": 11.22}, {"member": "e⁻ + AlH2(SMe) → AlH2⁺ + SMe + 2 e⁻ (X = SMe, methanethiolato)", "ωB97M-V": 10.91, "PBE0-D3(BJ)": 10.97, "r²SCAN-D4": 11.02, "B2GP-PLYP-D3(BJ)": 10.91, "CCSD(T)": 11.0}], "agreement": {"margin": 0.05, "all methods": {"on_each_member's_sign": {"agree": 36, "disagree": 0}, "on_each_pair's_order": {"agree": 582, "disagree": 3, "too_close_to_tell": 45}}, "PBE0-D3(BJ) against ωB97M-V": {"on_each_member's_sign": {"agree": 36, "disagree": 0}, "on_each_pair's_order": {"agree": 592, "disagree": 0, "too_close_to_tell": 38}, "mean_difference": -0.00167, "mean_absolute_difference_as_percent_of_the_mean_size": 0.4, "mean_absolute_difference_in_changes_between_members_as_percent_of_their_mean_size": 6.7}, "r²SCAN-D4 against ωB97M-V": {"on_each_member's_sign": {"agree": 36, "disagree": 0}, "on_each_pair's_order": {"agree": 595, "disagree": 3, "too_close_to_tell": 32}, "mean_difference": 0.0114, "mean_absolute_difference_as_percent_of_the_mean_size": 0.6, "mean_absolute_difference_in_changes_between_members_as_percent_of_their_mean_size": 9.7}, "B2GP-PLYP-D3(BJ) against ωB97M-V": {"on_each_member's_sign": {"agree": 36, "disagree": 0}, "on_each_pair's_order": {"agree": 598, "disagree": 0, "too_close_to_tell": 32}, "mean_difference": 0.0231, "mean_absolute_difference_as_percent_of_the_mean_size": 0.5, "mean_absolute_difference_in_changes_between_members_as_percent_of_their_mean_size": 7.1}, "CCSD(T) against ωB97M-V": {"on_each_member's_sign": {"agree": 35, "disagree": 0}, "on_each_pair's_order": {"agree": 564, "disagree": 0, "too_close_to_tell": 31}, "mean_difference": 0.11, "mean_absolute_difference_as_percent_of_the_mean_size": 1.0, "mean_absolute_difference_in_changes_between_members_as_percent_of_their_mean_size": 5.5}}}, {"quantity": "the threshold at 0 K of dissociative attachment, with the electron on what remains, in eV", "methods_and_checks": ["A threshold is the least energy that an electron has to bring for the parts at rest, with no barrier or resonance calculated, and a negative one means that the step gives out energy. Single points in PySCF, in a triple-zeta basis with diffuse functions (quadruple zeta for CCSD(T)), on ωB97X-D3(BJ) structures, with a shared spin–orbit shift and, unless the value is vertical, zero-point energy. A member may never have been made. Each ion has the lowest form that any start reached. Other isomers weren't searched for, and may lie lower. Thresholds of attachment aren't checked against measurements."], "members": [{"member": "e⁻ + AlCpH2 → AlH2⁻ + Cp (X = Cp)", "ωB97M-V": 2.39, "PBE0-D3(BJ)": 2.34, "r²SCAN-D4": 2.32, "B2GP-PLYP-D3(BJ)": 2.45, "CCSD(T)": 2.3}, {"member": "e⁻ + AlH3 → AlH2⁻ + H (X = H)", "ωB97M-V": 2.53, "PBE0-D3(BJ)": 2.38, "r²SCAN-D4": 2.48, "B2GP-PLYP-D3(BJ)": 2.58, "CCSD(T)": 2.48}, {"member": "e⁻ + AlH2Me → AlH2⁻ + CH3 (X = Me)", "ωB97M-V": 2.48, "PBE0-D3(BJ)": 2.36, "r²SCAN-D4": 2.29, "B2GP-PLYP-D3(BJ)": 2.5, "CCSD(T)": 2.38}, {"member": "e⁻ + AlH2Et → AlH2⁻ + C2H5 (X = Et)", "ωB97M-V": 2.21, "PBE0-D3(BJ)": 2.08, "r²SCAN-D4": 2.0, "B2GP-PLYP-D3(BJ)": 2.26, "CCSD(T)": 2.14}, {"member": "e⁻ + AlH2(nPr) → AlH2⁻ + nPr (X = nPr, propyl)", "ωB97M-V": 2.24, "PBE0-D3(BJ)": 2.11, "r²SCAN-D4": 2.04, "B2GP-PLYP-D3(BJ)": 2.28, "CCSD(T)": 2.17}, {"member": "e⁻ + AlH2(iPr) → AlH2⁻ + iPr (X = iPr, isopropyl)", "ωB97M-V": 1.97, "PBE0-D3(BJ)": 1.83, "r²SCAN-D4": 1.75, "B2GP-PLYP-D3(BJ)": 2.03, "CCSD(T)": 1.93}, {"member": "e⁻ + AlH2(nBu) → AlH2⁻ + nBu (X = nBu, butyl)", "ωB97M-V": 2.31, "PBE0-D3(BJ)": 2.18, "r²SCAN-D4": 2.1, "B2GP-PLYP-D3(BJ)": 2.32, "CCSD(T)": 2.21}, {"member": "e⁻ + AlH2(iBu) → AlH2⁻ + iBu (X = iBu, isobutyl)", "ωB97M-V": 2.29, "PBE0-D3(BJ)": 2.15, "r²SCAN-D4": 2.08, "B2GP-PLYP-D3(BJ)": 2.33, "CCSD(T)": 2.22}, {"member": "e⁻ + AlH2(tBu) → AlH2⁻ + tBu (X = tBu, tert-butyl)", "ωB97M-V": 1.86, "PBE0-D3(BJ)": 1.69, "r²SCAN-D4": 1.61, "B2GP-PLYP-D3(BJ)": 1.93, "CCSD(T)": 1.83}, {"member": "e⁻ + AlH2(CF3) → AlH2⁻ + CF3 (X = CF3, trifluoromethyl)", "ωB97M-V": 2.41, "PBE0-D3(BJ)": 2.16, "r²SCAN-D4": 2.16, "B2GP-PLYP-D3(BJ)": 2.41, "CCSD(T)": 2.31}, {"member": "e⁻ + AlH2(vinyl) → AlH2⁻ + C2H3 (X = vinyl, vinyl)", "ωB97M-V": 2.86, "PBE0-D3(BJ)": 2.72, "r²SCAN-D4": 2.66, "B2GP-PLYP-D3(BJ)": 2.96, "CCSD(T)": 2.78}, {"member": "e⁻ + AlH2Ph → AlH2⁻ + Ph (X = Ph)", "ωB97M-V": 2.95, "PBE0-D3(BJ)": 2.8, "r²SCAN-D4": 2.73, "B2GP-PLYP-D3(BJ)": 3.09, "CCSD(T)": 2.9}, {"member": "e⁻ + AlH2(SiH3) → AlH2⁻ + SiH3 (X = SiH3, silyl)", "ωB97M-V": 1.91, "PBE0-D3(BJ)": 1.87, "r²SCAN-D4": 1.81, "B2GP-PLYP-D3(BJ)": 1.99, "CCSD(T)": 1.86}, {"member": "e⁻ + AlH2(SiMe3) → AlH2⁻ + SiMe3 (X = SiMe3, trimethylsilyl)", "ωB97M-V": 1.88, "PBE0-D3(BJ)": 1.8, "r²SCAN-D4": 1.74, "B2GP-PLYP-D3(BJ)": 1.95, "CCSD(T)": 1.84}, {"member": "e⁻ + AlH2F → AlH2⁻ + F (X = F)", "ωB97M-V": 5.72, "PBE0-D3(BJ)": 5.53, "r²SCAN-D4": 5.72, "B2GP-PLYP-D3(BJ)": 5.84, "CCSD(T)": 5.73}, {"member": "e⁻ + AlH2Cl → AlH2⁻ + Cl (X = Cl)", "ωB97M-V": 4.1, "PBE0-D3(BJ)": 4.01, "r²SCAN-D4": 4.12, "B2GP-PLYP-D3(BJ)": 4.16, "CCSD(T)": 4.02}, {"member": "e⁻ + AlH2Br → AlH2⁻ + Br (X = Br)", "ωB97M-V": 3.32, "PBE0-D3(BJ)": 3.34, "r²SCAN-D4": 3.45, "B2GP-PLYP-D3(BJ)": 3.47, "CCSD(T)": 3.31}, {"member": "e⁻ + AlH2I → AlH2⁻ + I (X = I)", "ωB97M-V": 2.5, "PBE0-D3(BJ)": 2.56, "r²SCAN-D4": 2.62, "B2GP-PLYP-D3(BJ)": 2.68, "CCSD(T)": 2.47}, {"member": "e⁻ + AlH2(NCO) → AlH2⁻ + NCO (X = NCO, isocyanato)", "ωB97M-V": 4.27, "PBE0-D3(BJ)": 4.2, "r²SCAN-D4": 4.22, "B2GP-PLYP-D3(BJ)": 4.51, "CCSD(T)": 4.25}, {"member": "e⁻ + AlH2(NH2) → AlH2⁻ + NH2 (X = NH2, amido)", "ωB97M-V": 3.62, "PBE0-D3(BJ)": 3.46, "r²SCAN-D4": 3.48, "B2GP-PLYP-D3(BJ)": 3.7, "CCSD(T)": 3.56}, {"member": "e⁻ + AlH2(NHMe) → AlH2⁻ + NHMe (X = NHMe, methylamido)", "ωB97M-V": 3.28, "PBE0-D3(BJ)": 3.12, "r²SCAN-D4": 3.12, "B2GP-PLYP-D3(BJ)": 3.4, "CCSD(T)": 3.26}, {"member": "e⁻ + AlH2(NHtBu) → AlH2⁻ + NHtBu (X = NHtBu, tert-butylamido)", "ωB97M-V": 3.32, "PBE0-D3(BJ)": 3.16, "r²SCAN-D4": 3.17, "B2GP-PLYP-D3(BJ)": 3.45, "CCSD(T)": 3.3}, {"member": "e⁻ + AlH2(NMe2) → AlH2⁻ + NMe2 (X = NMe2, dimethylamido)", "ωB97M-V": 3.01, "PBE0-D3(BJ)": 2.85, "r²SCAN-D4": 2.84, "B2GP-PLYP-D3(BJ)": 3.15, "CCSD(T)": 3.01}, {"member": "e⁻ + AlH2(NEtMe) → AlH2⁻ + NEtMe (X = NEtMe, ethylmethylamido)", "ωB97M-V": 2.96, "PBE0-D3(BJ)": 2.81, "r²SCAN-D4": 2.8, "B2GP-PLYP-D3(BJ)": 3.11, "CCSD(T)": 2.99}, {"member": "e⁻ + AlH2(NEt2) → AlH2⁻ + NEt2 (X = NEt2, diethylamido)", "ωB97M-V": 2.94, "PBE0-D3(BJ)": 2.78, "r²SCAN-D4": 2.77, "B2GP-PLYP-D3(BJ)": 3.1, "CCSD(T)": 2.96}, {"member": "e⁻ + AlH2(NiPr2) → AlH2⁻ + NiPr2 (X = NiPr2, diisopropylamido)", "ωB97M-V": 2.94, "PBE0-D3(BJ)": 2.77, "r²SCAN-D4": 2.74, "B2GP-PLYP-D3(BJ)": 3.07, "CCSD(T)": 2.92}, {"member": "e⁻ + AlH2(hmds) → AlH2⁻ + hmds (X = hmds, bis(trimethylsilyl)amido)", "ωB97M-V": 3.74, "PBE0-D3(BJ)": 3.58, "r²SCAN-D4": 3.55, "B2GP-PLYP-D3(BJ)": 3.93}, {"member": "e⁻ + AlH2(OH) → AlH2⁻ + OH (X = OH, hydroxo)", "ωB97M-V": 4.48, "PBE0-D3(BJ)": 4.3, "r²SCAN-D4": 4.41, "B2GP-PLYP-D3(BJ)": 4.6, "CCSD(T)": 4.47}, {"member": "e⁻ + AlH2(OMe) → AlH2⁻ + OCH3 (X = OMe, methoxo)", "ωB97M-V": 3.85, "PBE0-D3(BJ)": 3.64, "r²SCAN-D4": 3.71, "B2GP-PLYP-D3(BJ)": 4.04, "CCSD(T)": 3.9}, {"member": "e⁻ + AlH2(OEt) → AlH2⁻ + OEt (X = OEt, ethoxo)", "note": "OEt keeps 1 imaginary mode, of up to 64i cm⁻¹, which pushing the atoms that way didn't remove.", "ωB97M-V": 3.83, "PBE0-D3(BJ)": 3.63, "r²SCAN-D4": 3.7, "B2GP-PLYP-D3(BJ)": 4.03, "CCSD(T)": 3.9}, {"member": "e⁻ + AlH2(OiPr) → AlH2⁻ + OiPr (X = OiPr, isopropoxo)", "ωB97M-V": 3.93, "PBE0-D3(BJ)": 3.73, "r²SCAN-D4": 3.8, "B2GP-PLYP-D3(BJ)": 4.12, "CCSD(T)": 3.98}, {"member": "e⁻ + AlH2(OtBu) → AlH2⁻ + OtBu (X = OtBu, tert-butoxo)", "ωB97M-V": 3.95, "PBE0-D3(BJ)": 3.74, "r²SCAN-D4": 3.8, "B2GP-PLYP-D3(BJ)": 4.13, "CCSD(T)": 3.99}, {"member": "e⁻ + AlH2(OSiH3) → AlH2⁻ + SiH3O (X = OSiH3, siloxo)", "ωB97M-V": 4.74, "PBE0-D3(BJ)": 4.54, "r²SCAN-D4": 4.61, "B2GP-PLYP-D3(BJ)": 4.96, "CCSD(T)": 4.81}, {"member": "e⁻ + AlH2(OSiMe3) → AlH2⁻ + OSiMe3 (X = OSiMe3, trimethylsiloxo)", "ωB97M-V": 4.71, "PBE0-D3(BJ)": 4.51, "r²SCAN-D4": 4.58, "B2GP-PLYP-D3(BJ)": 4.93, "CCSD(T)": 4.78}, {"member": "e⁻ + AlH2(SH) → AlH2⁻ + SH (X = SH, sulfanyl)", "ωB97M-V": 3.07, "PBE0-D3(BJ)": 3.01, "r²SCAN-D4": 3.06, "B2GP-PLYP-D3(BJ)": 3.14, "CCSD(T)": 3.01}, {"member": "e⁻ + AlH2(SMe) → AlH2⁻ + SMe (X = SMe, methanethiolato)", "ωB97M-V": 2.83, "PBE0-D3(BJ)": 2.76, "r²SCAN-D4": 2.8, "B2GP-PLYP-D3(BJ)": 2.92, "CCSD(T)": 2.79}], "agreement": {"margin": 0.05, "all methods": {"on_each_member's_sign": {"agree": 36, "disagree": 0}, "on_each_pair's_order": {"agree": 581, "disagree": 3, "too_close_to_tell": 46}}, "PBE0-D3(BJ) against ωB97M-V": {"on_each_member's_sign": {"agree": 36, "disagree": 0}, "on_each_pair's_order": {"agree": 592, "disagree": 0, "too_close_to_tell": 38}, "mean_difference": -0.136, "mean_absolute_difference_as_percent_of_the_mean_size": 4.5, "mean_absolute_difference_in_changes_between_members_as_percent_of_their_mean_size": 6.7}, "r²SCAN-D4 against ωB97M-V": {"on_each_member's_sign": {"agree": 36, "disagree": 0}, "on_each_pair's_order": {"agree": 596, "disagree": 3, "too_close_to_tell": 31}, "mean_difference": -0.127, "mean_absolute_difference_as_percent_of_the_mean_size": 4.5, "mean_absolute_difference_in_changes_between_members_as_percent_of_their_mean_size": 9.6}, "B2GP-PLYP-D3(BJ) against ωB97M-V": {"on_each_member's_sign": {"agree": 36, "disagree": 0}, "on_each_pair's_order": {"agree": 596, "disagree": 0, "too_close_to_tell": 34}, "mean_difference": 0.114, "mean_absolute_difference_as_percent_of_the_mean_size": 3.6, "mean_absolute_difference_in_changes_between_members_as_percent_of_their_mean_size": 7.2}, "CCSD(T) against ωB97M-V": {"on_each_member's_sign": {"agree": 35, "disagree": 0}, "on_each_pair's_order": {"agree": 564, "disagree": 0, "too_close_to_tell": 31}, "mean_difference": -0.0257, "mean_absolute_difference_as_percent_of_the_mean_size": 1.6, "mean_absolute_difference_in_changes_between_members_as_percent_of_their_mean_size": 5.5}}}]}